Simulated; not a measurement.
{"material": "amorphous Si₅₇C₃₇H₆ at 2.329 g/cm³", "nominal_atomic_percent": {"C": 37.0, "H": 6.0, "Si": 57.0}, "how_its_cells_were_made": "Learned potentials (NEPs) cooled 6 melts of about 102 atoms (starting temperature 3300 to 3700 K) at 29 to 460 K/ps, at the stated density. Of several coolings of each, the amorphous one of lowest energy was annealed by the learned potential PET-MAD. The amorphous ones were 5 from the NEP fitted to PBEsol. VASP, in r²SCAN+rVV10 without spin, then relaxed each glass's atoms at 0 K. Springs hindered gas molecules from forming while it was hot. The density is an input. So fast a quench leaves far more dangling bonds than a real film has, and the composition may really crystallise or unmix.", "remarks": ["Some of these results are doubtful; see the notes after them."], "cell": "Number 1 of 5. One cell's values scatter about the glass's.", "atoms_in_the_cell": {"C": 38, "H": 6, "Si": 58}, "structure": {"method": "A learned potential's quench, last relaxed in r²SCAN+rVV10 by our DFT code.", "cubic_cell_side_angstrom": 11.425, "positions_angstrom": {"C": [[1.71, 6.65, 10.84], [2.16, 9.55, 6.12], [7.65, 7.53, 4.92], [6.41, 3.94, 0.59], [6.17, 9.28, 2.28], [4.66, 10.2, 8.04], [6.08, 0.9, 8.89], [3.93, 7.51, 9.32], [10.61, 8.36, 5.55], [6.78, 6.99, 7.89], [10.47, 5.11, 9.78], [6.56, 9.3, 10.02], [4.7, 6.66, 1.15], [9.56, 11.23, 5.27], [7.53, 9.97, 6.84], [7.21, 1.82, 6.4], [4.49, 4.71, 10.31], [7.27, 0.2, 3.87], [3.99, 5.22, 7.22], [0.64, 8.44, 2.44], [7.38, 6.24, 10.76], [10.34, 6.25, 3.75], [3.46, 8.27, 3.42], [4.85, 7.93, 6.23], [9.33, 3.97, 1.73], [7.51, 6.33, 2.53], [7.55, 3.95, 8.75], [9.45, 7.7, 9.43], [0.97, 6.98, 7.76], [9.17, 9.14, 2.8], [1.98, 5.41, 2.51], [1.72, 4.03, 8.92], [9.51, 5.77, 6.95], [2.02, 6.79, 5.13], [4.86, 5.67, 4.16], [7.03, 4.75, 5.72], [9.97, 6.95, 0.87], [4.36, 10.68, 4.87]], "H": [[3.88, 9.99, 10.64], [4.91, 0.29, 2.43], [5.98, 0.92, 9.99], [3.26, 1.12, 8.98], [3.76, 9.25, 0.98], [1.73, 9.1, 9.38]], "Si": [[10.6, 8.17, 3.56], [5.08, 4.52, 5.72], [7.19, 2.09, 3.54], [4.48, 3.84, 0.63], [11.38, 0.04, 5.01], [7.19, 9.8, 0.43], [0.87, 4.89, 10.38], [10.53, 6.49, 8.36], [1.04, 3.63, 7.17], [0.85, 10.43, 2.9], [0.43, 4.93, 3.66], [7.56, 8.2, 3.12], [7.36, 2.07, 8.24], [6.52, 5.95, 1.0], [1.91, 7.23, 3.22], [9.23, 8.78, 0.93], [3.9, 0.91, 5.74], [2.79, 9.89, 4.23], [7.76, 0.15, 5.71], [8.62, 0.75, 0.29], [9.5, 6.82, 5.38], [6.79, 5.97, 4.28], [7.81, 2.94, 1.39], [5.61, 2.32, 5.34], [4.55, 8.4, 1.91], [9.36, 1.25, 9.4], [3.96, 5.34, 2.45], [1.01, 8.04, 6.17], [7.67, 5.39, 7.37], [3.73, 6.43, 10.89], [3.93, 7.17, 4.82], [9.61, 9.83, 6.52], [3.45, 4.37, 8.82], [6.53, 4.62, 10.23], [4.86, 6.85, 7.78], [4.05, 9.56, 6.45], [9.31, 5.77, 2.23], [4.63, 9.22, 9.62], [1.51, 4.07, 1.15], [10.47, 0.67, 1.97], [10.1, 3.93, 6.76], [7.49, 7.68, 9.5], [8.15, 3.17, 5.43], [0.33, 7.68, 0.53], [6.77, 8.23, 6.39], [9.32, 6.28, 10.72], [9.52, 3.61, 9.04], [6.53, 10.49, 8.43], [10.49, 9.06, 10.33], [1.99, 7.64, 9.23], [1.13, 10.96, 6.95], [2.02, 5.65, 6.64], [1.61, 1.61, 5.95], [4.37, 0.61, 8.11], [10.87, 3.12, 2.15], [9.0, 10.94, 3.47], [5.66, 10.82, 3.37], [10.68, 10.71, 8.52]]}}, "density": {"method": "It's an input.", "g_per_cm3": 2.33}, "pressure": {"method": "The static pressure at that density, in r²SCAN+rVV10 by our DFT code.", "known_error": "It was within 1.5 GPa of VASP's in 19 films. It depends on the quench, and isn't a prediction of a deposited film's stress.", "gpa": -8.1}, "thermal_conductivity": {"method": "Calculated by the harmonic theory of Allen and Feldman, in r²SCAN+rVV10 without spin, by our plane-wave PAW DFT code. That relaxed the cell's atoms again at its volume, to 0.003 eV/Å, and found its force constants by perturbation theory, at 500 eV and the k-point (¼, ¼, ¼). They were interpolated to 4×4×4 wavevectors, with the long-ranged forces of the Born charges. A mode's diffusivity sums its couplings to the others by the heat flux, and we gave that sum's delta function a Gaussian's standard deviation of 1.5 meV, which is four spacings of the lower half of the modes. The modes have Bose–Einstein statistics, and the structure is frozen at every temperature. Anharmonicity, the long free paths of sound waves, any electrons' heat and a film's interfaces are left out.", "known_error": "It failed its check, and can read far too low. For 17 films of silicon nitride, silicon and carbon at room temperature, it gave a median 0.7 of the measured value, and 0.4 to 1.0 for eight in ten. It told them apart no better than one constant does. Hydrogenated silicon came out at a third of the measured value, and a bulk diamond-like carbon at under a tenth. Three carbon films read 0.8 to 1.5 at room temperature, and 0.4 to 0.9 at 100 K.", "cautions": ["Some of these results are doubtful; see the notes after them."], "at_300_k_w_per_m_k": 0.879, "along_x_y_and_z_at_300_k_w_per_m_k": [0.978, 0.72, 0.938], "by_temperature_w_per_m_k": {"100 K": 0.397, "150 K": 0.595, "200 K": 0.728, "250 K": 0.817, "300 K": 0.879, "400 K": 0.954, "500 K": 0.995, "600 K": 1.02}, "notes_on_the_results": {"cautions": ["In this cell, halving or doubling the Gaussian changes the value at 100 K by 18%."]}}, "dielectric_response": {"method": "Perturbation theory in r²SCAN+rVV10 by our DFT code, on a shifted 2×2×2 mesh, with the ions' part from the harmonic modes at Γ. One soft mode can dominate that part in a cell.", "known_error": "These weren't checked against measurements, and defect levels in a quenched cell's gap can inflate them. In 16 cells the electronic constant was a median 7% above that of a method in VASP, and the static one 11%.", "electronic_dielectric_constant": 9.29, "static_dielectric_constant": 12.7, "mean_born_charges_e": {"C": -2.77, "H": -0.48, "Si": 1.87}}, "notes_on_the_results": {"remarks": ["1 of the 6 melts ended with crystallites or stacked layers, and is left out."]}, "run_times": ["r²SCAN+rVV10 relaxation, perturbation theory with a field and Allen–Feldman sums in our DFT code (102 atoms): 651 s on 16 vCPUs (AMD EPYC)."]}